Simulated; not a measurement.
{"formula": "Tb4GaSbS9", "space_group": "Aea2", "property": "relaxed structure and ground state", "method": {"name": "PBE", "program": "VASP 6.6.1", "in_general": "The crystal is relaxed with density functional theory in VASP, a plane-wave PAW code, using PBE, a GGA functional, with spin. DFT starts from a learned potential's guess (PET-MAD or PET-OMat) where that lies near the starting structure, and from the starting structure too where the guess goes far. A few collinear magnetic orders are tried wherever a moment survives, and the relaxation keeps the starting symmetry unless such an order lowers it. All this is at 0 K, for perfectly ordered crystals, without zero-point energy, spin–orbit coupling, a Hubbard U or long-range dispersion forces. VASP gives the energies, forces and stresses, and our own optimiser moves the atoms and the cell, with the stress corrected for the finite cutoff.", "caveats": ["Holding 4f in the core can leave false steps in formation energy against La and Lu, which keep it in the valence. We haven't measured them in PBE. A frozen 4f shell overstates the lanthanides' contraction. In our r²SCAN tests against measured cells, insulators' volumes were typically 2% too large with Pr or Nd and 1 to 2% too small with Dy to Tm, against 0.5% too large with Y, La or Lu.", "Our PAW files hold the 4f electrons of Tb in the core, as those of a trivalent ion, so its 4f moments and levels are left out unless a method treats that shell by name."]}, "notes": ["Tb is calculated as trivalent, with its 4f electrons held in the core, so their moment and levels are left out.", "Holding 4f in the core can leave false steps in formation energy against La and Lu, which keep it in the valence. We haven't measured them in PBE. A frozen 4f shell overstates the lanthanides' contraction. In our r²SCAN tests against measured cells, insulators' volumes were typically 2% too large with Pr or Nd and 1 to 2% too small with Dy to Tm, against 0.5% too large with Y, La or Lu."], "structure": {"cell": {"a": 13.579, "b": 13.919, "c": 14.244}, "sites": [["Tb", "8b", 0.0993, 0.1721, 0], ["Tb", "8b", 0.1045, 0.1092, 0.4541], ["Tb", "8b", 0.1868, 0.1651, 0.7197], ["Tb", "8b", 0.1882, 0.3904, 0.4923], ["Ga", "8b", 0.0904, 0.3941, 0.2281], ["Sb", "8b", 0.1131, 0.4179, 0.7657], ["S", "4a", 0, 0, 0.0066], ["S", "4a", 0, 0, 0.6349], ["S", "8b", 0.0146, 0.1947, 0.8198], ["S", "8b", 0.0699, 0.2544, 0.5758], ["S", "8b", 0.0826, 0.0935, 0.2586], ["S", "8b", 0.0995, 0.4085, 0.9391], ["S", "8b", 0.1895, 0.3002, 0.1329], ["S", "8b", 0.1976, 0.4862, 0.3168], ["S", "8b", 0.2445, 0.2323, 0.3877], ["S", "8b", 0.2458, 0.058, 0.0718]], "relaxed_in": "PBE", "starting_structure": "a measured one from the Crystallography Open Database", "before_relaxation": {"space_group": "Aea2", "cell": {"a": 13.53, "b": 13.85, "c": 14.05}, "sites": [["Tb", "8b", 0.1008, 0.1716, 0], ["Tb", "8b", 0.1036, 0.1113, 0.4472], ["Tb", "8b", 0.1824, 0.1658, 0.7167], ["Tb", "8b", 0.1864, 0.3908, 0.4897], ["Ga", "8b", 0.0919, 0.3949, 0.2266], ["Sb", "8b", 0.1129, 0.4203, 0.7594], ["S", "4a", 0, 0, 0.0079], ["S", "4a", 0, 0, 0.6345], ["S", "8b", 0.0088, 0.1957, 0.8211], ["S", "8b", 0.0681, 0.2531, 0.5738], ["S", "8b", 0.0814, 0.0941, 0.2491], ["S", "8b", 0.0994, 0.4105, 0.9327], ["S", "8b", 0.1901, 0.3014, 0.1312], ["S", "8b", 0.1971, 0.4887, 0.3149], ["S", "8b", 0.2458, 0.2342, 0.3837], ["S", "8b", 0.2489, 0.0573, 0.0688]]}}, "values": {"volume_Å3_per_atom": 22.43, "density_g_per_cm3": 5.51, "formation_energy_eV_per_atom": -1.556, "band_gap_eV": 2.2, "least_direct_gap_eV": 2.26, "magnetic_order_without_4f_moments": "none"}, "measured": ["Measured at an unlisted temperature: a = 13.530 Å, b = 13.850 Å and c = 14.050 Å (Chen et al., Journal of the American Chemical Society, 2011; COD 4105842). The relaxed volume is 2.2% larger. In the measured cell, the relaxed fractional coordinates put every atom within 0.11 Å of its measured place."], "notes_on_the_results": {"notes": ["Relaxed Tb₄GaSbS₉: space group Aea2, 60 atoms in the primitive cell, 22.43 Å³ per atom, 5.51 g/cm³", "Neighbours: Tb1 has 7 S (6 at 2.74 to 2.87 and 1 at 3.40 Å) [2 more S at 3.85 to 3.91 Å]. Tb2 has 7 S (6 at 2.70 to 2.81 and 1 at 3.31 Å) [2 more S at 3.70 to 3.74 Å]. Tb3 has 8 S (6 at 2.73 to 2.87 and 2 at 3.33 to 3.63 Å). Tb4 has 7 S at 2.71 to 2.99 Å [1 more S at 3.88 Å]. Ga has 4 S (1 at 2.29, 2 at 2.31 and 1 at 2.33 Å) [GaS₄ tetrahedron, angles 105 to 113°]. Sb has 4 S (2 at 2.48, 1 at 2.66 and 1 at 2.84 Å) [SbS₄, all to one side, with angles of 80 to 159°]. S1 has 4 Tb (2 at 2.75 and 2 at 2.98 Å). S2 has 2 Ga at 2.33 Å (111° apart) and 4 Tb (2 at 3.31 and 2 at 3.63 Å). S3 has 1 Ga at 2.29 Å and 2 Tb at 2.77 and 2.83 Å. S4 and S9 have 4 Tb at 2.70 to 2.87 Å. S5 has 2 Sb at 2.48 and 2.66 Å and 2 Tb at 2.81 and 3.33 Å. S6 has 1 Sb at 2.48 Å and 4 Tb (3 at 2.79 to 2.99 and 1 at 3.40 Å). S7 has 1 Ga at 2.31 Å and 3 Tb (1 at 2.81, 1 at 2.87 and 1 at 2.89 Å). S8 has 1 Ga at 2.31 Å, 1 Sb at 2.84 Å and 2 Tb at 2.84 and 2.85 Å. S10 has 4 Tb (1 at 2.71, 1 at 2.73 and 2 at 2.74 Å). The shortest Tb–Sb distance is 3.72 Å, Sb–Sb 3.83 Å, Ga–Ga 3.84 Å and Tb–Ga 3.86 Å.", "Formation energy: −1.556 eV per atom, from hcp Tb (space group P6_3/mmc), α-Ga (space group Cmce), rhombohedral Sb (space group R-3m) and orthorhombic S₈ (space group Fddd).", "Magnetism: no moments survive from a start with parallel spins. Tb's 4f moment is left out, since its 4f electrons are held in the core.", "Band gap (PBE): 2.20 eV, indirect, from a point near k = (0.33, 0, 0) to the zone-boundary point k = (0, 0, 1). The least direct gap is 2.26 eV, at a point near k = (0.25, 0, 0.11). Here k is in the reciprocal axes of the conventional cell."]}, "run_times": {"this_calculation": ["The learned potential PET-OMat, first guess at the structure, which DFT may not use (60 atoms): 9 s on 4 vCPUs (AMD EPYC).", "VASP, PBE single point, 2 runs (60 atoms): 5.5 min (4 k-points, spin-polarised, light settings) and 9.1 min (3×3×3 k-mesh) on 32 vCPUs (AMD EPYC).", "The learned potential PET-OMat, finite-difference Hessian to precondition DFT's relaxation (60 atoms): 21 s on 4 vCPUs (Intel Xeon).", "VASP, PBE relaxation (60 atoms, 4 k-points, 3 steps): 9.0 min on 32 vCPUs (AMD EPYC).", "VASP, PBE single point with band energies (60 atoms, 8 k-points, bands at 82 k-points): 71 min on 32 vCPUs (Intel Xeon).", "Together these used 50 vCPU-hours."]}}